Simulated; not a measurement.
{"material": "amorphous SiO₂/largely crystalline HfO₂ with an oxide layer of 50% Hg and 50% Sn", "family": "dipole layers between amorphous silica and largely crystalline hafnia", "design": {"dopant": "Hg", "codopant": "Sn", "share": 50}, "added_cations_1e14_per_cm2": {"Hg": 3.63, "Sn": 3.63}, "method": "Learned potentials made this structure. NEP89 quenched the two films, and PET-MAD relaxed them, and then, with every mass set to 25 u, melted the middle of the stack at 5000 K, held it at 3200 K for 4.5 ps, cooled it to 1400 K in 9 ps and then to 100 K, and relaxed it. r²SCAN at 500 eV (PAW, Γ point, dipole correction) then relaxed it for up to 12 steps, towards 0.12 eV/Å. Atoms tagged 0 stayed where the potentials put them, and those tagged 2 moved as one body. The undoped stacks' and crystalline oxides' values were calculated beforehand in the DFT code, with the same PAW files. A threshold shift is the vacuum step of a blank, which is the same stack with a layer of HfO₂, less this stack's.", "check_against_measurements": "This method missed its check: for six elements, differences between mean shifts were 0.32 V off, where 0.25 was allowed and predicting no change gives 0.44. That supports a large change's direction, and not its size. The other quantities are unchecked. No measured shift was compared for Hg. No measured shift was compared for Sn.", "limits": "There is no silicon channel, gate metal or fixed charge, and the layer was put at the interface by hand. The potentials have no explicit long-range electrostatics. PET-MAD's energies favour large dipoles more than r²SCAN's do, so it probably exaggerates differences between layers. The slab's free faces can set its gap. The melt's height is fixed by an assumed volume for each oxide, which the added thickness mostly repeats.", "note": "This is one small glass. Its step scatters from glass to glass by 0.6 to 1.2 V, depending on the layer, so only the mean of many is a prediction. A state's shares are as the DFT code divides it among the atoms, and another division would give other shares.", "zero_of_the_shifts": "The blank only adds HfO₂ to HfO₂, which should shift nothing, yet its vacuum step lies 0.26 ± 0.05 V from that of the stack with no layer, for an unknown cause. So the zero of these shifts is unsure by about that much, and those from the blank were mostly more negative than the measured ones.", "threshold_shift_of_all_cells_V": {"mean": -0.387, "standard_error": 0.074, "cells": 104, "mean_from_the_stack_with_no_layer": -0.126}, "r2SCAN": {"vacuum_step_hafnia_less_silica_eV": -0.26, "slab_gap_eV": 1.244, "highest_filled_state_shares": {"O": 0.95, "Si": 0.0, "Hf": 0.05, "Hg": 0.0, "Sn": 0.0}, "lowest_empty_state_shares": {"O": 0.48, "Si": 0.03, "Hf": 0.01, "Hg": 0.45, "Sn": 0.03}, "threshold_shift_V": -1.284, "largest_force_left_eV_per_angstrom": 0.633, "dopants": {"Hg": {"effective_coordination_number": 2.67, "oxygen_bond_angstrom": 2.124, "share_of_its_oxygens_on_Si": 0.6, "share_of_its_oxygens_on_Hf": 0.3}, "Sn": {"effective_coordination_number": 4.53, "oxygen_bond_angstrom": 1.993, "share_of_its_oxygens_on_Si": 0.61, "share_of_its_oxygens_on_Hf": 0.33}}, "Si_O_Si_bridges": 38, "oxygens_on_one_Si": 20, "O_O_bonds": 0}, "structure_from_the_learned_potentials": {"cell_angstrom": [10.5, 10.5, 29.0], "elements": "O Si Si Si O O O Si O O O O O O O Si O O Si Si O O Si O O Si O O Si O Si O Si O Si O O O Si O O O O O Si Si O O O Si O O O O Si O O Si O O O O O Si O Si O Si Si Si O O O O O Hf O Hf O O Hf Hf Hf Hf Hf O O O Hf O O O O Hf O Hf O O O O O O O O O O O O O Hf O Hf Hf O Hf Hf O O O O Hf Hf O O O Hf O O Hf O Hf Hf Hf O O O Hf O O O O Hf O O Hg O O O Hg O O O O Sn O O O O Sn Hg Hg Sn Sn O", "tags": "11101010011010101100010010001110100001111110111101101010100001010011101011112111111121212122222122121222122212212221111121112221112222112212212111111111111111111111", "positions_angstrom": [[0.019, 8.925, 10.183], [7.272, 9.504, 10.229], [2.594, 8.087, 11.134], [6.634, 8.382, 7.318], [5.568, 5.461, 13.645], [3.826, 2.789, 8.633], [8.15, 0.343, 10.193], [9.465, 2.589, 8.086], [0.504, 2.255, 7.622], [10.381, 7.075, 14.241], [1.961, 7.303, 9.828], [0.215, 10.23, 7.58], [6.396, 6.416, 10.68], [9.564, 5.928, 5.899], [5.909, 9.755, 11.111], [0.152, 10.073, 5.944], [8.239, 6.016, 12.603], [3.043, 2.968, 11.248], [8.408, 1.641, 5.649], [4.251, 2.934, 7.094], [5.741, 6.997, 7.32], [4.801, 3.036, 13.518], [5.97, 5.375, 7.241], [7.142, 5.053, 6.177], [6.053, 3.988, 11.352], [5.689, 0.572, 5.911], [8.088, 7.968, 6.775], [10.138, 7.206, 8.209], [0.867, 10.167, 10.826], [9.396, 4.76, 14.759], [5.753, 5.051, 10.15], [8.391, 1.663, 7.284], [3.144, 3.732, 9.831], [6.766, 9.087, 8.76], [2.854, 0.858, 5.957], [1.548, 0.157, 5.285], [4.211, 0.313, 5.241], [1.018, 0.91, 9.783], [0.317, 7.41, 9.668], [2.844, 9.856, 17.497], [1.632, 4.22, 9.489], [7.934, 3.876, 19.102], [9.84, 3.892, 12.279], [4.683, 4.481, 6.794], [1.434, 9.425, 16.714], [5.195, 8.844, 12.26], [4.145, 7.858, 11.481], [9.398, 2.761, 9.707], [3.076, 2.492, 6.032], [5.953, 4.024, 12.99], [10.131, 6.2, 10.509], [6.43, 4.784, 8.677], [8.077, 8.276, 10.998], [9.149, 4.119, 7.69], [7.332, 7.095, 11.825], [2.651, 0.53, 7.567], [2.43, 9.693, 10.898], [9.586, 7.378, 6.676], [9.504, 0.503, 5.251], [8.792, 3.213, 5.25], [6.974, 1.133, 5.061], [4.142, 5.036, 9.942], [6.045, 9.573, 6.406], [4.927, 6.264, 14.892], [5.433, 1.809, 6.948], [8.686, 4.574, 6.196], [0.271, 0.211, 12.207], [9.96, 6.128, 15.461], [8.787, 4.624, 13.264], [1.196, 0.878, 8.201], [1.646, 7.809, 12.389], [10.424, 8.464, 5.778], [8.741, 2.11, 20.407], [8.743, 6.661, 16.404], [1.477, 2.47, 20.273], [7.893, 5.342, 17.799], [10.191, 1.217, 22.124], [3.215, 3.646, 19.794], [4.851, 7.92, 20.271], [8.499, 7.937, 20.384], [4.978, 0.345, 17.616], [10.042, 3.673, 19.696], [1.178, 6.377, 18.294], [6.726, 8.736, 19.684], [6.691, 4.996, 23.513], [9.822, 5.547, 18.716], [4.943, 8.948, 23.877], [4.948, 2.642, 20.381], [4.943, 7.58, 22.407], [0.583, 8.366, 17.718], [3.187, 3.745, 21.927], [6.691, 6.463, 22.118], [10.195, 3.745, 21.93], [10.191, 4.994, 23.516], [3.189, 1.216, 22.122], [10.131, 8.918, 19.567], [4.938, 3.698, 23.877], [1.444, 8.944, 23.879], [1.118, 10.281, 19.637], [10.19, 6.464, 22.122], [5.524, 8.74, 17.912], [1.443, 3.697, 23.889], [1.44, 0.887, 23.939], [8.441, 0.891, 23.938], [4.172, 5.293, 16.029], [8.438, 6.142, 23.936], [6.698, 3.743, 21.93], [4.942, 0.889, 23.931], [3.077, 7.275, 18.246], [4.942, 2.33, 22.406], [6.699, 8.993, 21.924], [1.447, 1.35, 18.353], [1.441, 7.579, 22.404], [1.44, 6.141, 23.936], [8.442, 7.581, 22.405], [7.475, 8.57, 16.509], [4.46, 1.669, 16.024], [5.978, 2.13, 17.954], [4.466, 4.779, 18.568], [3.078, 2.558, 18.084], [10.191, 10.241, 23.51], [3.103, 8.987, 19.628], [0.854, 5.911, 16.316], [3.794, 7.285, 14.429], [3.193, 6.465, 22.122], [6.694, 10.244, 23.509], [10.193, 8.993, 21.923], [4.033, 0.136, 19.464], [6.818, 2.198, 19.742], [6.672, 0.201, 19.402], [1.44, 2.332, 22.413], [8.443, 2.334, 22.411], [3.19, 10.24, 23.508], [8.446, 3.699, 23.888], [7.464, 3.671, 13.466], [1.67, 8.831, 15.244], [3.19, 4.993, 23.514], [6.695, 1.215, 22.119], [10.492, 2.638, 18.139], [4.943, 6.141, 23.939], [8.445, 8.947, 23.88], [4.902, 6.628, 17.746], [3.19, 8.992, 21.922], [0.644, 0.328, 16.792], [3.166, 0.463, 13.845], [8.43, 9.04, 18.212], [6.367, 7.88, 12.877], [1.194, 7.674, 20.124], [9.867, 9.723, 13.691], [5.923, 7.11, 15.896], [2.088, 5.172, 13.39], [8.598, 9.134, 15.08], [1.668, 4.905, 19.508], [1.871, 7.045, 14.171], [6.554, 4.485, 16.682], [1.907, 1.996, 14.062], [6.764, 6.713, 18.607], [6.41, 10.276, 16.243], [2.847, 3.433, 13.168], [6.801, 0.769, 14.435], [7.84, 1.133, 12.107], [4.824, 3.437, 16.9], [10.416, 4.278, 10.446], [4.702, 9.75, 13.478]]}, "structure_after_r2SCAN": {"cell_angstrom": [10.5, 10.5, 29.0], "elements": "O Si Si Si O O O Si O O O O O O O Si O O Si Si O O Si O O Si O O Si O Si O Si O Si O O O Si O O O O O Si Si O O O Si O O O O Si O O Si O O O O O Si O Si O Si Si Si O O O O O Hf O Hf O O Hf Hf Hf Hf Hf O O O Hf O O O O Hf O Hf O O O O O O O O O O O O O Hf O Hf Hf O Hf Hf O O O O Hf Hf O O O Hf O O Hf O Hf Hf Hf O O O Hf O O O O Hf O O Hg O O O Hg O O O O Sn O O O O Sn Hg Hg Sn Sn O", "tags": "11101010011010101100010010001110100001111110111101101010100001010011101011112111111121212122222122121222122212212221111121112221112222112212212111111111111111111111", "positions_angstrom": [[-0.012, 8.874, 10.217], [7.294, 9.375, 10.277], [2.617, 8.007, 11.115], [6.634, 8.382, 7.318], [5.796, 4.939, 13.601], [3.826, 2.789, 8.633], [8.24, 0.183, 10.236], [9.465, 2.589, 8.086], [0.504, 2.255, 7.622], [10.505, 6.498, 14.066], [1.977, 7.344, 9.743], [0.215, 10.23, 7.58], [6.396, 6.24, 10.755], [9.564, 5.928, 5.899], [6.021, 9.674, 11.248], [0.152, 10.073, 5.944], [8.233, 5.742, 12.585], [3.103, 2.641, 11.168], [8.408, 1.641, 5.649], [4.251, 2.934, 7.094], [5.741, 6.997, 7.32], [5.029, 2.469, 13.243], [5.97, 5.375, 7.241], [7.142, 5.053, 6.177], [6.18, 3.702, 11.16], [5.689, 0.572, 5.911], [8.088, 7.968, 6.775], [10.138, 7.206, 8.209], [0.809, 10.128, 10.851], [9.321, 4.33, 14.739], [5.76, 4.924, 10.145], [8.391, 1.663, 7.284], [3.181, 3.609, 9.886], [6.766, 9.087, 8.76], [2.854, 0.858, 5.957], [1.548, 0.157, 5.285], [4.211, 0.313, 5.241], [1.018, 0.851, 9.79], [0.334, 7.394, 9.649], [2.965, 9.296, 17.395], [1.701, 4.151, 9.511], [8.096, 3.313, 18.983], [10.018, 3.741, 12.227], [4.683, 4.481, 6.794], [1.566, 8.801, 16.642], [5.21, 8.676, 12.265], [4.202, 7.821, 11.31], [9.403, 2.761, 9.714], [3.076, 2.492, 6.032], [6.086, 3.593, 12.784], [10.169, 6.164, 10.495], [6.43, 4.784, 8.677], [8.07, 8.096, 11.0], [9.149, 4.119, 7.69], [7.35, 6.91, 11.862], [2.651, 0.53, 7.567], [2.337, 9.629, 11.103], [9.586, 7.378, 6.676], [9.504, 0.503, 5.251], [8.792, 3.213, 5.25], [6.974, 1.133, 5.061], [4.149, 4.915, 10.091], [6.045, 9.573, 6.406], [5.043, 5.747, 14.82], [5.433, 1.809, 6.948], [8.686, 4.574, 6.196], [0.071, 0.201, 12.172], [10.076, 5.676, 15.376], [8.892, 4.382, 13.192], [1.196, 0.878, 8.201], [1.772, 7.468, 12.353], [10.424, 8.464, 5.778], [8.899, 1.415, 20.204], [8.896, 6.239, 16.336], [1.637, 1.761, 20.106], [8.09, 4.789, 17.683], [10.342, 0.445, 21.957], [3.367, 2.933, 19.677], [5.004, 7.135, 20.01], [8.638, 7.233, 20.211], [5.113, -0.229, 17.681], [10.189, 2.994, 19.541], [1.362, 5.703, 18.166], [6.89, 8.124, 19.565], [6.842, 4.224, 23.345], [10.018, 4.884, 18.512], [5.093, 8.176, 23.71], [5.09, 1.928, 20.207], [5.093, 6.808, 22.239], [0.72, 7.716, 17.57], [3.337, 2.973, 21.759], [6.842, 5.691, 21.951], [10.345, 2.973, 21.762], [10.341, 4.222, 23.348], [3.34, 0.444, 21.954], [10.258, 8.225, 19.448], [5.089, 2.926, 23.71], [1.594, 8.172, 23.711], [1.246, 9.584, 19.511], [10.341, 5.692, 21.955], [5.725, 8.192, 17.78], [1.594, 2.925, 23.722], [1.591, 0.115, 23.772], [8.592, 0.119, 23.771], [4.278, 4.735, 15.882], [8.588, 5.37, 23.769], [6.849, 2.971, 21.762], [5.093, 0.117, 23.764], [3.212, 6.686, 18.066], [5.092, 1.558, 22.238], [6.849, 8.221, 21.756], [1.609, 0.67, 18.259], [1.591, 6.807, 22.236], [1.59, 5.369, 23.769], [8.592, 6.809, 22.237], [7.556, 8.097, 16.39], [4.487, 1.278, 15.807], [6.148, 1.578, 17.768], [4.582, 4.159, 18.447], [3.33, 1.735, 18.019], [10.342, 9.469, 23.342], [3.205, 8.264, 19.557], [1.006, 5.377, 16.124], [3.95, 6.737, 14.216], [3.343, 5.693, 21.955], [6.844, 9.472, 23.341], [10.344, 8.221, 21.755], [4.179, -0.623, 19.454], [6.982, 1.643, 19.586], [6.722, -0.372, 19.211], [1.591, 1.56, 22.246], [8.594, 1.562, 22.244], [3.341, 9.468, 23.341], [8.597, 2.927, 23.72], [7.68, 3.138, 13.092], [1.867, 8.286, 15.128], [3.341, 4.221, 23.346], [6.845, 0.443, 21.951], [10.68, 1.993, 17.981], [5.093, 5.369, 23.772], [8.595, 8.175, 23.712], [5.07, 6.069, 17.745], [3.341, 8.22, 21.754], [0.758, -0.307, 16.627], [2.603, -0.261, 14.249], [8.554, 8.504, 18.108], [6.356, 7.668, 12.898], [1.336, 6.949, 19.952], [9.701, 9.534, 13.569], [6.019, 6.588, 15.827], [2.312, 4.692, 13.188], [8.661, 8.61, 14.904], [1.84, 4.199, 19.32], [2.003, 6.497, 14.035], [6.706, 3.988, 16.556], [1.854, 1.705, 14.102], [6.957, 6.134, 18.498], [6.457, 9.779, 16.093], [2.977, 2.898, 13.114], [6.036, 0.538, 14.409], [8.203, 1.576, 11.67], [4.996, 2.934, 16.803], [10.514, 4.271, 10.42], [4.555, 9.56, 13.412]]}, "run_times": ["melt and quench of 2 cells with the learned potential PET-MAD, 64 runs (164 atoms): 2,399 to 5,592 s each on 4 vCPUs (AMD EPYC, Intel Xeon).", "r²SCAN relaxation, 123 runs (164 atoms): 128 to 1,615 s each on 16 vCPUs (AMD EPYC, Intel Xeon).", "HSE06 single point, 4 runs (164 atoms): 412 to 1,012 s each on 16 vCPUs (AMD EPYC, Intel Xeon)."]}